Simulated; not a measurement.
{"formula": "BaSbAsO6", "space_group": "P312", "property": "spin–orbit splittings at the band edges", "method": {"name": "r²SCAN with spin–orbit coupling", "program": "dft", "known_error": "In our tests on 11 semiconductors with no atom heavier than tellurium, r²SCAN's split-off energies were typically 5% under the measured ones (in Carrier and Wei, arXiv:cond-mat/0403409), while its gaps are usually too narrow, and its spin splittings have had only one test against measurement (Sakano et al., arXiv:1205.3005)."}, "notes": ["The bands, and so the gap, were made self-consistent with spin–orbit coupling, with no atom moved.", "Coordinates of k are in the reciprocal axes of the conventional cell.", "The remaining notes are on the crystal's structure and ground state.", "The gap in r²SCAN is typically 20 to 30% too narrow, by our tests."], "values": {"r²SCAN_gap_without_the_coupling_eV": 3.9, "r²SCAN_gap_with_the_coupling_eV": 3.89, "valence_top_at": "near k = (0.31, −0.15, 0.1)", "conduction_bottom_at": "Γ", "valence_spin_splitting_meV": 19, "conduction_spin_splitting_meV": 0, "conduction_spin_splitting_coefficient_α_eV_Å": "under 0.05"}, "structure": {"cell": {"a": 5.118, "c": 5.831}, "sites": [["Ba", "1a", 0, 0, 0], ["Sb", "1d", "1/3", "2/3", 0.5], ["As", "1f", "2/3", "1/3", 0.5], ["O", "6l", 0.3955, 0.0203, 0.3153]], "relaxed_in": "r²SCAN", "starting_structure": "a calculated one from the Alexandria database"}, "ground_state": {"method": "r²SCAN", "program": "dft", "energy_above_hull_meV_per_atom": 17, "magnetic_order": "none"}, "notes_on_the_results": {"notes": ["Without the coupling, neither edge is a threefold level that lies clear of the other bands, so no split-off energy is given.", "Spins at the valence edge: the band's two branches lie 19 meV apart. The edge is a valley away from the k-points at which time reversal makes them meet, so it has no linear coefficient. Of such points the band comes nearest to the edge at L, 130 meV lower, near which its branches part by 2αk, with α of 0.32 eV Å roughly along [0 1 0] and next to nothing across it.", "Spins at the conduction edge: the band's two branches lie within 1 meV of each other. Near Γ they have no splitting that is linear in k, or one with a coefficient under 0.05 eV Å."]}, "run_times": {"this_property": ["r²SCAN+SOC single point with band energies (9 atoms, 81 k-points, with a search for the band edges over many further k-points): 19 s on 16 vCPUs (AMD EPYC)."]}}